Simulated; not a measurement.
{"fragment": "Al(CH3CH(CH2)CH3)(acac)", "formula": "AlC9H16O2", "abbreviations": {"CH3CH(CH2)CH3": "isobutyl, C4H9", "acac": "acetylacetonate, C5H7O2"}, "face": "IrAl(110)", "about": "Part of a network of reactions for the thermal atomic layer deposition of IrAl on itself. The slab was cut from the crystal at rev-vdW-DF2's lattice (a = 3.006 Å), and is 6.5 Å thick, with its lowest 50% of atoms held and Al and Ir outermost. In rev-vdW-DF2 it had the lowest surface energy, by only 1 to 3%, of 8 endings of 5 low-index faces that aren't polar, each in its smallest cell, at chemical potentials midway between those of the film's equilibria with its two neighbouring solids. In rev-vdW-DF2's tests of this slab with Cl, CO and an adatom, a finer k-mesh than the energies' moved an energy of adsorption by up to 0.04 eV (2.2%), a wider cell (where the site was the same) by 0.02 eV (1.0%), and more held layers by 0.08 eV (4.1%), where the percentages are of those energies' mean size.", "method": "Plane-wave PAW DFT. rev-vdW-DF2 made the structures and vibrations, from starts that learned potentials proposed, and r²SCAN+rVV10, optB88-vdW and RPBE are single points on those structures. optB88-vdW is close kin to rev-vdW-DF2, so their agreement shows little, and RPBE has no dispersion, so it binds large fragments too weakly. A star marks what is adsorbed. Each fragment is alone in its cell on a clean face, where a film that grows is crowded and rough. Energies are electronic, with no zero-point energy unless they say so. The slab is Al56Ir56, with its lowest 56 atoms held, in a cell of 1.79 nm² by 25 Å, with a dipole correction. Its k-mesh is 2×2 shifted for structures and 2×2 shifted for energies, which are extrapolated from a Gaussian smearing of 0.2 eV. Each energy had a search for lower electronic states. rev-vdW-DF2's also tested for a magnet, and the other methods have spin only where it found one. Free molecules and solids were relaxed in rev-vdW-DF2 too, in cells and meshes of their own, and each method has one cutoff for them and the slab. Atoms count as bonded within 1.22 times the sum of their covalent radii plus 0.1 Å, and hollows of different stacking aren't told apart. Wavenumbers are with the slab held still, so by the reduced mass the stretch of a bond to one of its atoms is too low, by up to about half where that atom is much the lighter.", "search": "The learned potential PET-MAD relaxed 112 starts, which were made by docking it at random sites. It then tried 96 changes to the lowest. Another learned potential relaxed 144 more starts. DFT relaxed 4 of the proposed structures.", "known_errors": ["Against 9 binding energies of H, O and small molecules on Ru, Rh and Ir, derived from measurements, the mean absolute error was 0.33 eV (29% of the mean size) in rev-vdW-DF2, 0.49 (43%) in r²SCAN+rVV10, 0.33 (29%) in optB88-vdW and 0.29 (25%) in RPBE. In rev-vdW-DF2, all of them were too strong. RPBE's error is mostly that of NH₃ and two alkanes, which it binds too weakly or not at all. In rev-vdW-DF2, 7 differences between them of over 0.2 eV (0.61 on average) were 25% off, and 100% had the right sign. So rev-vdW-DF2 missed our pass mark (0.2 eV and 25%, with differences under 50% off and 85% right in sign). Trends between faces are barely tested. No measured case had a halogen, a precursor or a large ligand, or was on Mo or a compound.", "In all 26 whole reactions that were checked against tabulated enthalpies (of metal halides, carbonyls and RuO₄), all four methods put the way from the gaseous precursor to the film too far uphill, by a mean 1.6 to 1.9 eV a molecule (47% to 57% of the mean size). Their spread doesn't show this error, and how it's shared among the steps is unknown.", "A random 75 early fragments were searched again, about three times as hard and from another seed. In rev-vdW-DF2 that found a state over 0.1 eV lower (3% of a mean formation energy) in 6 of them, by at most 0.8 eV. The larger ones among them had had about 50 to 65 starts on PET-MAD, where later ones have 112."], "first_starts_that_became_something_else_on_PET-MAD": {"Al(CH3C(O)CC(CH3)O)(CH3CH(CH2)CH3)* + H*": 2, "AlH(CH3C(O)CC(CH3)O)(CH3CH(CH2)CH3)*": 1}, "formation_energy_eV": {"reaction": "Al(solid) + 9 CH4(g) + 2 H2O(g) → Al(CH3CH(CH2)CH3)(acac)* + 12 H2(g)", "rev-vdW-DF2": 3.48, "r²SCAN+rVV10": 4.05, "optB88-vdW": 3.15, "RPBE": 7.32, "range": "4.17 eV, 93% of their mean size (0.90 eV without RPBE)", "signs": "agree"}, "in_rev-vdW-DF2": {"bonded": "Al to 2 Al and 1 Ir; C to 1 Ir (×3); O to 1 Al (×2)", "bonds_to_the_slab_Å": {"Al1–Ir(s)": [2.51], "Al1–Al(s)": [2.75, 2.92], "C19–Ir(s)": [2.23], "O20–Al(s)": [1.95], "C21–Ir(s)": [2.22], "C23–Ir(s)": [2.21], "O28–Al(s)": [1.86]}, "own_bonds_Å": {"Al1–C2": 1.97, "C2–C5": 1.54, "C5–C7": 1.53, "C5–C11": 1.53, "C15–C19": 1.51, "Al1–O20": 1.87, "C19–O20": 1.42, "C19–C21": 1.44, "C21–C23": 1.5, "C23–C24": 1.52, "Al1–O28": 1.88, "C23–O28": 1.46}, "bader_charge_e": -0.48, "bader_charges_e": {"Al1": 2.29, "C2": -0.67, "C5": 0.09, "C7": 0.01, "C11": 0.03, "C15": 0.04, "C19": 0.38, "O20": -1.41, "C21": -0.09, "C23": 0.32, "C24": 0.04, "O28": -1.42}, "work_function_eV": {"clean": 5.18, "with_it": 4.68}, "d_band_centre_of_the_bonded_atoms_when_clean_eV": -1.7, "largest_move_of_a_slab_atom_Å": 0.29, "poses_and_their_eV_above_it_on_the_structures_mesh": [["Al to 2 Al and 1 Ir; C to 1 Ir (×3); O to 1 Al (×2)", 0.0], ["Al to 2 Al and 1 Ir; C to 1 Ir (×2); O to 1 Al (×2); C to 1 Al and 1 Ir", 0.03], ["Al to 1 Al and 1 Ir; C to 1 Ir; C to 1 Al and 1 Ir; O to 1 Al", 0.16]], "structure_Å": "Al1 0.00 0.00 2.07; C2 0.50 -0.88 3.76; H3 -0.13 -0.50 4.58; H4 1.53 -0.57 3.99; C5 0.42 -2.42 3.72; H6 0.98 -2.77 2.83; C7 -1.03 -2.89 3.57; H8 -1.64 -2.54 4.42; H9 -1.09 -3.99 3.55; H10 -1.50 -2.52 2.64; C11 1.08 -3.06 4.94; H12 2.13 -2.75 5.03; H13 0.56 -2.75 5.87; H14 1.04 -4.16 4.89; C15 -0.51 3.99 2.85; H16 0.41 4.46 2.45; H17 -1.31 4.75 2.87; H18 -0.31 3.65 3.88; C19 -0.91 2.79 2.02; O20 0.18 1.86 1.99; C21 -2.29 2.41 1.98; H22 -2.96 3.14 2.46; C23 -2.91 1.05 1.84; C24 -3.77 0.65 3.02; H25 -4.21 -0.34 2.86; H26 -4.59 1.37 3.17; H27 -3.16 0.62 3.94; O28 -1.83 0.08 1.68; Al(s) 0.86 2.03 0.17; Al(s) -1.59 0.17 -0.16; Ir(s) 0.88 -0.59 -0.20; Ir(s) -1.68 3.10 -0.04; Ir(s) -3.99 1.25 -0.08"}, "run_times": ["a search for a fragment's poses with the learned potential PET-MAD (140 atoms): 1,701 s on 16 vCPUs (Intel Xeon).", "relaxations with a learned potential, and not DFT (140 atoms): 34 s on one shared H100.", "rev-vdW-DF2 relaxation of a slab, 5 runs (112 to 140 atoms): 81 to 1,159 s each on 16 vCPUs (AMD EPYC, Intel Xeon).", "rev-vdW-DF2 single point on a slab, with a search for lower electronic states, 4 runs (112 to 140 atoms): 57 to 543 s each on 16 vCPUs (AMD EPYC, Intel Xeon).", "r²SCAN+rVV10 single point on a slab, with a search for lower electronic states, 2 runs (112 to 140 atoms): 245 to 260 s each on 16 vCPUs (AMD EPYC, Intel Xeon).", "optB88-vdW single point on a slab, with a search for lower electronic states, 2 runs (112 to 140 atoms): 75 to 150 s each on 16 vCPUs (AMD EPYC, Intel Xeon).", "RPBE single point on a slab, with a search for lower electronic states, 2 runs (112 to 140 atoms): 43 to 50 s each on 16 vCPUs (AMD EPYC).", "rev-vdW-DF2 force constants of an adsorbate by finite differences in the DFT code, 5 runs (140 atoms): 853 to 4,137 s each on 16 vCPUs (AMD EPYC, Intel Xeon)."]}